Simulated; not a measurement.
{"formula": "Ca2CoIrO6", "space_group": "P-1", "property": "band gap", "method": {"name": "HSE06, without phonons or spin–orbit coupling", "program": "dft", "known_error": "In our tests on 44 magnetic insulators of 3d metals, HSE06 missed the measured gap, mostly an edge of absorption, by 0.7 eV on average, and was usually too wide."}, "notes": ["Whether the gap is direct is judged in the zone of the magnetic cell, which is twice as large as the crystal's primitive cell and folds its bands.", "Spin–orbit coupling, which is left out, may change this gap.", "An atomic sphere holds only a third to three quarters of a 4d or 5d ion's spin.", "The remaining notes are on the crystal's structure and ground state.", "The crystal's structure is within 0.1 Å of space group C2/m.", "The magnetic orders were compared without spin–orbit coupling, which is strong on Ir, and can change which is lowest.", "r²SCAN+U can choose the wrong magnetic order, or give one to a crystal that really has none.", "With a U, an order of the d orbitals can distort a crystal far more than it really does."], "caution": "Some of these results are doubtful; see the notes after them.", "values": {"band_gap_eV": 1.43, "gap_type": "indirect", "least_direct_gap_eV": 1.47, "band_gap_with_spin_orbit_eV": null, "sizes_of_the_largest_moments_within_atomic_spheres_μB": {"Co": 2.6, "Ir": 1.21, "O": 0.19}}, "structure": {"cell": {"a": 5.422, "b": 5.446, "c": 5.488, "alpha": 90.52, "beta": 119.33, "gamma": 119.76}, "sites": [["Ca", "2i", 0.4819, 0.2475, 0.7315], ["Co", "1a", 0, 0, 0], ["Ir", "1g", 0, 0.5, 0.5], ["O", "2i", 0.0086, 0.8002, 0.3152], ["O", "2i", 0.1051, 0.7426, 0.8406], ["O", "2i", 0.4862, 0.6859, 0.6819]], "relaxed_in": "r²SCAN+U (U = 2.3 eV on Co)", "starting_structure": "a calculated one from the Alexandria database"}, "ground_state": {"method": "r²SCAN+U", "program": "dft", "energy_above_hull_meV_per_atom": 33, "band_gap_eV": 0.64, "band_gap_with_spin_orbit_eV": 0.51, "magnetic_order": "antiferromagnetic"}, "notes_on_the_results": {"notes": ["HSE06 can hold up moments and open a false gap in a compound of a 4d or 5d metal that is really a metal, as many ruthenates and molybdates are.", "HSE06 with spin–orbit coupling isn't set up here for magnets. The change that the coupling makes in r²SCAN+U would leave a gap of 1.29 eV, but what it does to this partly filled shell there needn't hold in HSE06.", "The remaining notes are on the crystal's structure and ground state.", "The crystal's relaxation began in space group C2/m with 10 atoms in the primitive cell, and didn't keep that symmetry.", "Another structure of this formula, one from the Materials Project in space group P2_1/c, lies 26 meV per atom below the crystal."]}, "run_times": {"this_property": ["HSE06 single point with band energies (20 atoms, 32 k-points, bands at 1 k-point, spin-polarised): 50 s on 16 vCPUs (AMD EPYC)."]}}